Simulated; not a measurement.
{"formula": "In2AlCrSe6", "space_group": "C2/c", "property": "orbital make-up of the electronic states", "method": {"name": "r²SCAN, with Löwdin's projections of the states", "program": "our DFT code", "known_error": "In our tests on 61 crystals, our DFT code and VASP agreed within 0.05 eV on a centre and 1 point on a share nine times in ten, but another choice of orbitals often changes a share by 10 to 60% of itself, and typically moves a centre by 0.1 eV, or by 0.3 for an early metal's d and 0.7 for a metal's p."}, "notes": ["Our DFT code projects the states on free atoms' orbitals, made orthogonal by Löwdin's method, and our own script averages over energy, so counts and shares are approximate.", "A shell's centre is the mean energy of the middle 80% of its filled states, over all its element's atoms, and its marks are the means around their 10% and 90% points. Its count includes its share of the bonds, so a formally empty shell has one too.", "Energies are from the valence-band top, and states are counted down to −17 eV. A shell may have gaps between its marks, so its centre is a mean and needn't be a level. Weight in a distant band can pull a mark far out, and the centre too.", "The shares of the highest filled and the lowest empty state are means over any states that are degenerate with them. Those within 0.3 eV can differ, since a flatter band nearby can outweigh that state.", "The rest of the states lies in shells that aren't named, such as most elements' outer s, or in no orbital, as between the atoms. Most metals' empty p shells aren't projected on, so their neighbours' counts and shares take in part of that weight.", "These states are calculated without spin–orbit coupling, which would split In 5p and Se 4p.", "The remaining notes are on the crystal's structure and ground state.", "r²SCAN can choose the wrong magnetic order, or give one to a crystal that really has none."], "caution": "The crystal's structure or ground state is in some doubt; see the notes after the results.", "values": {"filled_shells": {"In 5s": {"electrons_per_atom": 1.0, "centre_eV": -6.31, "lower_mark_eV": -12.6, "upper_mark_eV": -3.3}, "In 5p": {"electrons_per_atom": 1.5, "centre_eV": null, "lower_mark_eV": null, "upper_mark_eV": -1.7}, "Al 3p": {"electrons_per_atom": 1.8, "centre_eV": null, "lower_mark_eV": null, "upper_mark_eV": -2.0}, "Cr 3d": {"electrons_per_atom": 4.7, "centre_eV": -2.28, "lower_mark_eV": -4.4, "upper_mark_eV": -1.2}, "Se 4p": {"electrons_per_atom": 4.6, "centre_eV": -2.7, "lower_mark_eV": -5.4, "upper_mark_eV": -0.8}}, "shares_within_0.3_eV_of_the_valence_band_top_percent": {"Se 4p": 92, "Cr 3d": 3, "Al 3p": 1, "In 5p": 1, "In 5s": 1, "the rest": 3}, "shares_within_0.3_eV_of_the_conduction_band_bottom_percent": {"Cr 3d": 48, "Se 4p": 28, "In 5s": 6, "In 5p": 6, "Al 3p": 1, "the rest": 11}, "shares_of_the_highest_filled_state_percent": {"Se 4p": 95, "Al 3p": 1, "Cr 3d": 1, "In 5s": 1, "the rest": 2}, "shares_of_the_lowest_empty_state_percent": {"Cr 3d": 51, "Se 4p": 21, "In 5s": 8, "In 5p": 6, "Al 3p": 2, "the rest": 13}}, "structure": {"cell": {"a": 12.681, "b": 11.6, "c": 6.72, "beta": 99.46}, "sites": [["In", "8f", 0.179, 0.0975, 0.2906], ["Al", "4e", 0, 0.7494, 0.25], ["Cr", "4e", 0, 0.4159, 0.25], ["Se", "8f", 0.1055, 0.4165, 0.614], ["Se", "8f", 0.1176, 0.2788, 0.0874], ["Se", "8f", 0.1302, 0.1046, 0.6455]], "relaxed_in": "r²SCAN", "starting_structure": "a calculated one from the Alexandria database"}, "ground_state": {"method": "r²SCAN", "program": "our DFT code", "energy_above_hull_meV_per_atom": 78, "magnetic_order": "antiferromagnetic"}, "notes_on_the_results": {"notes": ["Part of In 5p lies far down, among the s bands, which pull its lower mark down to −13.1 eV, and can pull its centre too, which comes out at −5.47 eV, so neither is given as a value.", "Part of Al 3p lies far down, among the s bands, which pull its lower mark down to −13.2 eV, and can pull its centre too, which comes out at −6.67 eV, so neither is given as a value.", "The remaining notes are on the crystal's structure and ground state.", "Without a U, the gap in r²SCAN of a compound with moments on an open d shell can be several times too narrow."]}, "run_times": {"this_property": ["Our DFT code, r²SCAN single point with density of states (40 atoms, 45 k-points, 225-point k-mesh for the density of states, spin-polarised): 6.0 min on 16 vCPUs (AMD EPYC)."]}}